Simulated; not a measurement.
{"formula": "LaB4", "space_group": "P4/mbm", "property": "an error bar on a formation energy", "method": {"name": "BEEF-vdW's ensemble, starting from the crystal as relaxed in r²SCAN", "program": "VASP 6.6.1", "settings": {"compare": "elements"}, "run_in": "BEEF-vdW", "as_run": ["Energies in BEEF-vdW, by VASP. Each spread is one standard deviation over its ensemble of functionals, with the structures and densities held.", "The crystal was relaxed again in BEEF-vdW, and its volume fell by 0.2%."], "by_quantity": ["formation energy: BEEF-vdW, with its ensemble's spread"], "in_general": "The crystal, its elements and competing phases are relaxed in BEEF-vdW, which has an ensemble of variants (Wellendorff et al., 2012). All variants are GGAs with the same dispersion, so their spread misses shared errors. Of our 124 nonmagnetic compounds, 65% had a measured enthalpy within one spread. BEEF-vdW's formation enthalpies averaged 0.18 eV per atom too shallow for insulators, 0.12 for carbides, nitrides and borides, and about right for intermetallics. VASP gives the energies, their parts, forces and stresses, and ASE makes the ensemble's members from the parts. Our own scripts step the structures to their minima, take differences between phases, and work out the members' spread and shares."}, "notes": ["Energies in BEEF-vdW, by VASP. Each spread is one standard deviation over its ensemble of functionals, with the structures and densities held.", "It wasn't set against any competing phase."], "structure": {"cell": {"a": 7.322, "c": 4.189}, "sites": [["La", "4g", 0.1834, 0.6834, 0], ["B", "4e", 0, 0, 0.2064], ["B", "4h", 0.411, 0.911, 0.5], ["B", "8j", 0.0388, 0.1729, 0.5]], "relaxed_in": "r²SCAN", "starting_structure": "a measured one from the Crystallography Open Database"}, "values": {"formation_energy_in_BEEF-vdW_in_eV_per_atom": -0.569, "spread_of_the_formation_energy_over_BEEF-vdW's_ensemble_in_eV_per_atom": 0.067}, "notes_on_the_results": {"notes": ["The crystal was relaxed again in BEEF-vdW, and its volume fell by 0.2%.", "Formation energy: −0.569 eV per atom, with a spread of 0.067, from double hcp La (space group P6_3/mmc) and α-rhombohedral B (space group R-3m)."], "on_the_method": {"uncertainty_of_the_calculation": {"formation energy": "0.07 eV per atom"}}}, "run_times": {"this_calculation": ["VASP, BEEF-vdW single point, 2 runs (20 atoms): 39 s (24 k-points, light settings) and 75 s (192 k-points) on 32 vCPUs.", "The learned potential PET-OMat, finite-difference Hessian to precondition DFT's relaxation (20 atoms): 12 s on 4 vCPUs (AMD EPYC).", "VASP, BEEF-vdW relaxation (20 atoms, 80 k-points, 3 steps): 1.9 min on 32 vCPUs (Intel Xeon).", "VASP, BEEF-vdW single point with its error ensemble (20 atoms, 192 k-points): 75 s on 32 vCPUs (Intel Xeon).", "VASP, BEEF-vdW single point with its error ensemble, 2 runs: 36 s (12 atoms, 6×6×6 k-mesh) and 2.0 min (4 atoms, 980 k-points) on 16 vCPUs (AMD EPYC).", "Together these used 3.4 vCPU-hours."]}}